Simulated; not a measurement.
{"material": "amorphous Ta₀.₇La₀.₃O₂.₂ on GaN", "family": "amorphous insulators on GaN and silicon carbide", "design": {"channel": "GaN", "host": "Ta", "guest": "La", "share": 0.3, "nitrogen": 0}, "what": "one periodic stack of amorphous Ta₀.₇La₀.₃O₂.₂ and GaN(0001), with two interfaces", "formula": "Ga120La9Ta21H18N120O75", "method": "Quenched from the melt with the learned potential PET-MAD, and partly relaxed in r²SCAN with the channel's inner planes held. The barriers use this stack's line-up, HSE06 edges for the channel, and dielectric-dependent PBE0 edges for the vibrating glass. The channel is two mirrored halves, whose backs are capped with hydrogen and face each other across a gap.", "check_against_measurements": {"summary": "Barriers for holes were compared with 18 photoemission values from three groups, mostly of simple oxides on GaN. A change of insulator within one group's values was 0.63 eV off, against 1.03 eV for predicting no change, but among the metal oxides alone it was hardly better than predicting no change. Barriers for electrons failed the same check (1.6 eV off, no better than no change), and oxynitrides, the interface's own dipole and the other properties are unchecked.", "properties": {"barrier for holes": {"bar": "missed, with an error in a change of 0.63 eV, where 0.5 was allowed and predicting no change gives 1.03", "least_change_taken_as_resolved": "0.65 eV"}}, "failed": {"barrier for electrons": "an error in a change of 1.63 eV, against a bar of 0.50 and 1.60 for predicting no change"}}, "known_limit": "Against 12 measured cases on GaN and SiC, ten of this method's conduction edges were within about 0.8 eV, as often high as low. MgO's was about 3 eV too low, and that of an oxide of Al and Ti 1.5 eV too high. So a change in the barrier for electrons between insulators was no better than predicting none.", "caveats": ["By our own rule, a cell is partly crystallised if its cations' strongest Bragg peak is over half a perfect crystal's. Glassy ones have 0.15 to 0.4 of it, and some lie between.", "The hybrid's gaps of these glasses can miss those of real films by about 2 eV either way. Silica's is 9.9 eV against a measured 8.9 (Afanas'ev and Stesmans, 2000), and MgO's barriers on GaN are 2.3 eV for holes and 0.1 for electrons, against a measured 1.2 and 2.8 (Supardan and colleagues, 2019)."], "against_photoemission": "This very pair wasn't compared. In the check's Ta₂O₅ on GaN, the insulator's conduction edge over the channel's valence edge is 0.78 eV above one group's measured value, and the barrier for holes is 0.44 eV above one group's measured value. This design may miss by another amount.", "quench_ps": 13.8, "partly_crystallised": false, "strongest_bragg_peak_of_the_cations": 0.235, "barriers_ev": {"electrons": 1.602, "holes": 0.973}, "r2scan_gap_at_one_k_point_ev": 2.329, "largest_force_left_ev_angstrom": 0.362, "structure_from_learned_potential": {"lattice_angstrom": [[9.567, 5.524, 0.0], [-9.567, 5.524, 0.0], [0.0, 0.0, 45.741]], "sites_fractional": [["Ga", 0.0036, 0.4966, 0.6179], ["Ga", 0.1669, 0.8322, 0.6136], ["Ga", 0.0017, 0.0003, 0.6139], ["Ga", 0.1701, 0.3339, 0.6107], ["Ga", 0.3343, 0.6704, 0.6128], ["Ga", 0.3332, 0.1673, 0.614], ["Ga", 0.4964, 0.498, 0.6092], ["Ga", 0.6666, 0.8367, 0.6112], ["Ga", 0.501, 0.0016, 0.6128], ["Ga", 0.6641, 0.3296, 0.6129], ["Ga", 0.8321, 0.6653, 0.6146], ["Ga", 0.8305, 0.1632, 0.6128], ["N", 0.1624, 0.6626, 0.6], ["N", 0.3333, 0.0007, 0.5997], ["N", 0.1673, 0.1643, 0.5986], ["N", 0.3325, 0.5041, 0.5981], ["N", 0.5013, 0.8362, 0.5985], ["N", 0.4984, 0.332, 0.5986], ["N", 0.6678, 0.6682, 0.599], ["N", 0.8361, 0.999, 0.5991], ["N", 0.6668, 0.1658, 0.5983], ["N", 0.836, 0.4988, 0.6023], ["N", 0.9986, 0.8314, 0.6008], ["N", 0.999, 0.3312, 0.6006], ["Ga", 0.1653, 0.6654, 0.5573], ["Ga", 0.3334, 0.0002, 0.5569], ["Ga", 0.167, 0.1657, 0.5563], ["Ga", 0.333, 0.5011, 0.5557], ["Ga", 0.4999, 0.8338, 0.5561], ["Ga", 0.4995, 0.3321, 0.5561], ["Ga", 0.6678, 0.6675, 0.5562], ["Ga", 0.8343, 0.0002, 0.5564], ["Ga", 0.6664, 0.1662, 0.5562], ["Ga", 0.8346, 0.5, 0.5579], ["Ga", 0.9999, 0.8332, 0.5573], ["Ga", 0.9994, 0.3337, 0.5571], ["N", 0.0, 0.5, 0.5426], ["N", 0.1667, 0.8333, 0.5426], ["N", 0.0, 0.0, 0.5426], ["N", 0.1667, 0.3333, 0.5426], ["N", 0.3333, 0.6667, 0.5426], ["N", 0.3333, 0.1667, 0.5426], ["N", 0.5, 0.5, 0.5426], ["N", 0.6667, 0.8333, 0.5426], ["N", 0.5, 0.0, 0.5426], ["N", 0.6667, 0.3333, 0.5426], ["N", 0.8333, 0.6667, 0.5426], ["N", 0.8333, 0.1667, 0.5426], ["Ga", 0.0, 0.5, 0.4998], ["Ga", 0.1667, 0.8333, 0.4998], ["Ga", 0.0, 0.0, 0.4998], ["Ga", 0.1667, 0.3333, 0.4998], ["Ga", 0.3333, 0.6667, 0.4998], ["Ga", 0.3333, 0.1667, 0.4998], ["Ga", 0.5, 0.5, 0.4998], ["Ga", 0.6667, 0.8333, 0.4998], ["Ga", 0.5, 0.0, 0.4998], ["Ga", 0.6667, 0.3333, 0.4998], ["Ga", 0.8333, 0.6667, 0.4998], ["Ga", 0.8333, 0.1667, 0.4998], ["N", 0.1667, 0.6667, 0.4858], ["N", 0.3333, 1.0, 0.4858], ["N", 0.1667, 0.1667, 0.4858], ["N", 0.3333, 0.5, 0.4858], ["N", 0.5, 0.8333, 0.4858], ["N", 0.5, 0.3333, 0.4858], ["N", 0.6667, 0.6667, 0.4858], ["N", 0.8333, 1.0, 0.4858], ["N", 0.6667, 0.1667, 0.4858], ["N", 0.8333, 0.5, 0.4858], ["N", 0.0, 0.8333, 0.4858], ["N", 1.0, 0.3333, 0.4858], ["Ga", 0.1667, 0.6667, 0.4431], ["Ga", 0.3333, 1.0, 0.4431], ["Ga", 0.1667, 0.1667, 0.4431], ["Ga", 0.3333, 0.5, 0.4431], ["Ga", 0.5, 0.8333, 0.4431], ["Ga", 0.5, 0.3333, 0.4431], ["Ga", 0.6667, 0.6667, 0.4431], ["Ga", 0.8333, 1.0, 0.4431], ["Ga", 0.6667, 0.1667, 0.4431], ["Ga", 0.8333, 0.5, 0.4431], ["Ga", 0.0, 0.8333, 0.4431], ["Ga", 1.0, 0.3333, 0.4431], ["N", 0.0, 0.5, 0.4291], ["N", 0.1667, 0.8333, 0.4291], ["N", 0.0, 0.0, 0.4291], ["N", 0.1667, 0.3333, 0.4291], ["N", 0.3333, 0.6667, 0.4291], ["N", 0.3333, 0.1667, 0.4291], ["N", 0.5, 0.5, 0.4291], ["N", 0.6667, 0.8333, 0.4291], ["N", 0.5, 0.0, 0.4291], ["N", 0.6667, 0.3333, 0.4291], ["N", 0.8333, 0.6667, 0.4291], ["N", 0.8333, 0.1667, 0.4291], ["Ga", 0.0, 0.5, 0.3863], ["Ga", 0.1667, 0.8333, 0.3863], ["Ga", 0.0, 0.0, 0.3863], ["Ga", 0.1667, 0.3333, 0.3863], ["Ga", 0.3333, 0.6667, 0.3863], ["Ga", 0.3333, 0.1667, 0.3863], ["Ga", 0.5, 0.5, 0.3863], ["Ga", 0.6667, 0.8333, 0.3863], ["Ga", 0.5, 0.0, 0.3863], ["Ga", 0.6667, 0.3333, 0.3863], ["Ga", 0.8333, 0.6667, 0.3863], ["Ga", 0.8333, 0.1667, 0.3863], ["N", 0.1667, 0.6667, 0.3723], ["N", 0.3333, 1.0, 0.3723], ["N", 0.1667, 0.1667, 0.3723], ["N", 0.3333, 0.5, 0.3723], ["N", 0.5, 0.8333, 0.3723], ["N", 0.5, 0.3333, 0.3723], ["N", 0.6667, 0.6667, 0.3723], ["N", 0.8333, 1.0, 0.3723], ["N", 0.6667, 0.1667, 0.3723], ["N", 0.8333, 0.5, 0.3723], ["N", 0.0, 0.8333, 0.3723], ["N", 1.0, 0.3333, 0.3723], ["H", 0.3333, 1.0, 0.35], ["H", 0.1667, 0.1667, 0.35], ["H", 0.3333, 0.5, 0.35], ["H", 0.5, 0.8333, 0.35], ["H", 0.6667, 0.6667, 0.35], ["H", 0.6667, 0.1667, 0.35], ["H", 0.8333, 0.5, 0.35], ["H", 0.0, 0.8333, 0.35], ["H", 1.0, 0.3333, 0.35], ["Ga", 0.9936, 0.5024, 0.9983], ["Ga", 0.1654, 0.8337, 0.9989], ["Ga", 0.0018, 0.0002, 1.0], ["Ga", 0.1623, 0.3344, 0.0035], ["Ga", 0.3314, 0.669, 0.9982], ["Ga", 0.3319, 0.1682, 0.0013], ["Ga", 0.4963, 0.5019, 0.0009], ["Ga", 0.6662, 0.8327, 0.9987], ["Ga", 0.4973, 0.0002, 0.0003], ["Ga", 0.6637, 0.333, 0.0019], ["Ga", 0.8271, 0.6646, 0.0001], ["Ga", 0.8316, 0.1668, 0.001], ["N", 0.1622, 0.6659, 0.0128], ["N", 0.3317, 0.0009, 0.014], ["N", 0.1652, 0.1676, 0.0152], ["N", 0.3307, 0.5031, 0.0145], ["N", 0.5012, 0.8354, 0.0133], ["N", 0.4977, 0.3355, 0.0142], ["N", 0.6626, 0.6666, 0.0143], ["N", 0.8333, 0.0002, 0.0132], ["N", 0.6647, 0.166, 0.0145], ["N", 0.8294, 0.5003, 0.0148], ["N", 0.9964, 0.8301, 0.0133], ["N", 0.995, 0.3363, 0.0136], ["Ga", 0.1661, 0.6665, 0.0559], ["Ga", 0.3331, 0.9997, 0.0568], ["Ga", 0.1664, 0.1662, 0.0574], ["Ga", 0.3338, 0.5016, 0.057], ["Ga", 0.5005, 0.8334, 0.0562], ["Ga", 0.4998, 0.3338, 0.057], ["Ga", 0.6665, 0.6669, 0.0568], ["Ga", 0.8332, 0.9994, 0.0564], ["Ga", 0.6662, 0.1662, 0.0571], ["Ga", 0.8335, 0.5005, 0.0569], ["Ga", 0.9998, 0.8326, 0.0563], ["Ga", 0.9988, 0.3343, 0.0568], ["N", 0.0, 0.5, 0.0708], ["N", 0.1667, 0.8333, 0.0708], ["N", 0.0, 0.0, 0.0708], ["N", 0.1667, 0.3333, 0.0708], ["N", 0.3333, 0.6667, 0.0708], ["N", 0.3333, 0.1667, 0.0708], ["N", 0.5, 0.5, 0.0708], ["N", 0.6667, 0.8333, 0.0708], ["N", 0.5, 0.0, 0.0708], ["N", 0.6667, 0.3333, 0.0708], ["N", 0.8333, 0.6667, 0.0708], ["N", 0.8333, 0.1667, 0.0708], ["Ga", 0.0, 0.5, 0.1136], ["Ga", 0.1667, 0.8333, 0.1136], ["Ga", 0.0, 0.0, 0.1136], ["Ga", 0.1667, 0.3333, 0.1136], ["Ga", 0.3333, 0.6667, 0.1136], ["Ga", 0.3333, 0.1667, 0.1136], ["Ga", 0.5, 0.5, 0.1136], ["Ga", 0.6667, 0.8333, 0.1136], ["Ga", 0.5, 0.0, 0.1136], ["Ga", 0.6667, 0.3333, 0.1136], ["Ga", 0.8333, 0.6667, 0.1136], ["Ga", 0.8333, 0.1667, 0.1136], ["N", 0.1667, 0.6667, 0.1276], ["N", 0.3333, 1.0, 0.1276], ["N", 0.1667, 0.1667, 0.1276], ["N", 0.3333, 0.5, 0.1276], ["N", 0.5, 0.8333, 0.1276], ["N", 0.5, 0.3333, 0.1276], ["N", 0.6667, 0.6667, 0.1276], ["N", 0.8333, 1.0, 0.1276], ["N", 0.6667, 0.1667, 0.1276], ["N", 0.8333, 0.5, 0.1276], ["N", 0.0, 0.8333, 0.1276], ["N", 1.0, 0.3333, 0.1276], ["Ga", 0.1667, 0.6667, 0.1703], ["Ga", 0.3333, 1.0, 0.1703], ["Ga", 0.1667, 0.1667, 0.1703], ["Ga", 0.3333, 0.5, 0.1703], ["Ga", 0.5, 0.8333, 0.1703], ["Ga", 0.5, 0.3333, 0.1703], ["Ga", 0.6667, 0.6667, 0.1703], ["Ga", 0.8333, 1.0, 0.1703], ["Ga", 0.6667, 0.1667, 0.1703], ["Ga", 0.8333, 0.5, 0.1703], ["Ga", 0.0, 0.8333, 0.1703], ["Ga", 1.0, 0.3333, 0.1703], ["N", 0.0, 0.5, 0.1843], ["N", 0.1667, 0.8333, 0.1843], ["N", 0.0, 0.0, 0.1843], ["N", 0.1667, 0.3333, 0.1843], ["N", 0.3333, 0.6667, 0.1843], ["N", 0.3333, 0.1667, 0.1843], ["N", 0.5, 0.5, 0.1843], ["N", 0.6667, 0.8333, 0.1843], ["N", 0.5, 0.0, 0.1843], ["N", 0.6667, 0.3333, 0.1843], ["N", 0.8333, 0.6667, 0.1843], ["N", 0.8333, 0.1667, 0.1843], ["Ga", 0.0, 0.5, 0.2271], ["Ga", 0.1667, 0.8333, 0.2271], ["Ga", 0.0, 0.0, 0.2271], ["Ga", 0.1667, 0.3333, 0.2271], ["Ga", 0.3333, 0.6667, 0.2271], ["Ga", 0.3333, 0.1667, 0.2271], ["Ga", 0.5, 0.5, 0.2271], ["Ga", 0.6667, 0.8333, 0.2271], ["Ga", 0.5, 0.0, 0.2271], ["Ga", 0.6667, 0.3333, 0.2271], ["Ga", 0.8333, 0.6667, 0.2271], ["Ga", 0.8333, 0.1667, 0.2271], ["N", 0.1667, 0.6667, 0.2411], ["N", 0.3333, 1.0, 0.2411], ["N", 0.1667, 0.1667, 0.2411], ["N", 0.3333, 0.5, 0.2411], ["N", 0.5, 0.8333, 0.2411], ["N", 0.5, 0.3333, 0.2411], ["N", 0.6667, 0.6667, 0.2411], ["N", 0.8333, 1.0, 0.2411], ["N", 0.6667, 0.1667, 0.2411], ["N", 0.8333, 0.5, 0.2411], ["N", 0.0, 0.8333, 0.2411], ["N", 1.0, 0.3333, 0.2411], ["H", 0.3333, 1.0, 0.2634], ["H", 0.1667, 0.1667, 0.2634], ["H", 0.3333, 0.5, 0.2634], ["H", 0.5, 0.8333, 0.2634], ["H", 0.6667, 0.6667, 0.2634], ["H", 0.6667, 0.1667, 0.2634], ["H", 0.8333, 0.5, 0.2634], ["H", 0.0, 0.8333, 0.2634], ["H", 1.0, 0.3333, 0.2634], ["O", 0.4932, 0.2491, 0.8324], ["O", 0.1422, 0.3648, 0.7811], ["O", 0.0204, 0.4736, 0.6585], ["O", 0.0457, 0.9106, 0.9068], ["O", 0.3311, 0.1658, 0.6555], ["O", 0.3964, 0.4277, 0.8133], ["O", 0.7846, 0.7801, 0.9058], ["O", 0.6401, 0.1428, 0.7009], ["O", 0.1834, 0.8325, 0.6535], ["O", 0.2008, 0.2447, 0.8573], ["O", 0.65, 0.0232, 0.9111], ["Ta", 0.1024, 0.597, 0.8543], ["O", 0.4257, 0.1901, 0.7642], ["O", 0.9472, 0.5049, 0.9588], ["O", 0.4949, 0.9957, 0.6543], ["Ta", 0.6651, 0.0082, 0.6805], ["Ta", 0.2998, 0.3379, 0.9409], ["O", 0.6577, 0.51, 0.7934], ["Ta", 0.1939, 0.0095, 0.9338], ["O", 0.9758, 0.223, 0.8943], ["O", 0.6323, 0.4974, 0.9152], ["La", 0.2524, 0.0342, 0.8516], ["O", 0.9608, 0.1733, 0.8196], ["O", 0.3457, 0.7052, 0.6519], ["Ta", 0.0877, 0.4517, 0.695], ["Ta", 0.2036, 0.3138, 0.8142], ["O", 0.7724, 0.6476, 0.853], ["Ta", 0.5385, 0.3192, 0.7943], ["O", 0.2721, 0.7119, 0.8354], ["La", 0.8916, 0.0194, 0.9244], ["Ta", 0.6377, 0.6603, 0.6689], ["O", 0.188, 0.1393, 0.8041], ["La", 0.3897, 0.8226, 0.9216], ["O", 0.4938, 0.855, 0.7006], ["O", 0.2468, 0.2091, 0.7112], ["Ta", 0.5831, 0.0146, 0.8406], ["O", 0.9776, 0.9345, 0.8527], ["Ta", 0.2745, 0.7735, 0.7944], ["Ta", 0.6234, 0.6589, 0.9306], ["O", 0.429, 0.451, 0.7547], ["Ta", 0.7968, 0.4887, 0.9365], ["O", 0.652, 0.8279, 0.6538], ["O", 0.6648, 0.3215, 0.9612], ["La", 0.9448, 0.3773, 0.7812], ["O", 0.5132, 0.9775, 0.803], ["O", 0.1617, 0.335, 0.9627], ["Ta", 0.4851, 0.1739, 0.6787], ["La", 0.3957, 0.6822, 0.7367], ["O", 0.982, 0.4263, 0.7268], ["O", 0.6204, 0.2839, 0.6512], ["Ta", 0.8112, 0.9547, 0.7482], ["O", 0.5194, 0.3211, 0.7049], ["O", 0.8009, 0.1088, 0.7612], ["O", 0.188, 0.1774, 0.9166], ["O", 0.4722, 0.4969, 0.9593], ["O", 0.3388, 0.6971, 0.9596], ["O", 0.1438, 0.429, 0.8414], ["Ta", 0.6721, 0.1558, 0.9379], ["O", 0.7807, 0.6257, 0.9603], ["O", 0.5003, 0.5127, 0.6498], ["O", 0.2236, 0.9116, 0.807], ["O", 0.773, 0.9697, 0.7075], ["O", 0.0272, 0.2494, 0.6922], ["O", 0.5638, 0.5973, 0.7064], ["O", 0.3293, 0.0202, 0.909], ["Ta", 0.8789, 0.9894, 0.8277], ["O", 0.2116, 0.3316, 0.6497], ["O", 0.1057, 0.626, 0.7835], ["O", 0.3561, 0.0001, 0.6994], ["O", 0.0226, 0.0258, 0.6545], ["La", 0.1922, 0.0128, 0.7631], ["O", 0.393, 0.6896, 0.7869], ["O", 0.8924, 0.591, 0.9005], ["O", 0.1326, 0.5322, 0.8896], ["La", 0.5596, 0.0756, 0.7527], ["La", 0.578, 0.6598, 0.802], ["O", 0.086, 0.761, 0.8638], ["O", 0.8191, 0.1601, 0.9593], ["O", 0.6792, 0.2782, 0.7844], ["O", 0.1886, 0.8713, 0.9593], ["O", 0.7357, 0.3136, 0.9107], ["Ta", 0.9121, 0.7528, 0.8793], ["O", 0.8369, 0.8934, 0.7931], ["O", 0.7892, 0.1178, 0.6515], ["O", 0.5091, 0.6966, 0.9097], ["Ta", 0.1454, 0.3526, 0.8805], ["O", 0.3343, 0.8694, 0.7565], ["O", 0.9827, 0.9653, 0.7427], ["Ta", 0.4054, 0.4006, 0.7175], ["O", 0.7081, 0.1968, 0.8466], ["O", 0.6358, 0.7925, 0.755], ["La", 0.7093, 0.398, 0.8632], ["O", 0.5106, 0.0256, 0.9594], ["O", 0.43, 0.9662, 0.863], ["Ta", 0.1395, 0.1857, 0.6756], ["O", 0.9265, 0.4846, 0.8378], ["O", 0.301, 0.4368, 0.9071], ["O", 0.6831, 0.8157, 0.9586], ["O", 0.0256, 0.0072, 0.9604], ["O", 0.2767, 0.4673, 0.7066], ["O", 0.6922, 0.9158, 0.842], ["Ta", 0.3129, 0.8206, 0.6776], ["O", 0.2057, 0.6637, 0.703], ["O", 0.3275, 0.1877, 0.9603], ["O", 0.7975, 0.6647, 0.6555]]}, "structure_after_r2scan": {"lattice_angstrom": [[9.567, 5.524, 0.0], [-9.567, 5.524, 0.0], [0.0, 0.0, 45.741]], "sites_fractional": [["Ga", 0.0054, 0.4966, 0.619], ["Ga", 0.1677, 0.8315, 0.6142], ["Ga", 0.0021, 0.0006, 0.6143], ["Ga", 0.1707, 0.3335, 0.6115], ["Ga", 0.3345, 0.6696, 0.6134], ["Ga", 0.3335, 0.1663, 0.6139], ["Ga", 0.4971, 0.4981, 0.6099], ["Ga", 0.6671, 0.8363, 0.6117], ["Ga", 0.5014, 0.0009, 0.613], ["Ga", 0.665, 0.3292, 0.613], ["Ga", 0.8329, 0.6648, 0.6148], ["Ga", 0.8306, 0.1625, 0.6133], ["N", 0.1631, 0.6621, 0.6002], ["N", 0.3337, 0.9998, 0.5996], ["N", 0.1679, 0.1645, 0.5987], ["N", 0.333, 0.5033, 0.5983], ["N", 0.5018, 0.8355, 0.5987], ["N", 0.4991, 0.3323, 0.5987], ["N", 0.6685, 0.668, 0.5991], ["N", 0.8363, 0.9985, 0.5992], ["N", 0.6672, 0.1651, 0.5984], ["N", 0.8372, 0.4986, 0.6025], ["N", 0.9996, 0.8317, 0.6011], ["N", 0.9997, 0.3308, 0.601], ["Ga", 0.1654, 0.6653, 0.5575], ["Ga", 0.3334, 1.0, 0.557], ["Ga", 0.167, 0.1659, 0.5565], ["Ga", 0.3329, 0.501, 0.556], ["Ga", 0.5, 0.8338, 0.5564], ["Ga", 0.4996, 0.3322, 0.5563], ["Ga", 0.6678, 0.6675, 0.5564], ["Ga", 0.8343, 0.0002, 0.5566], ["Ga", 0.6665, 0.166, 0.5564], ["Ga", 0.835, 0.5, 0.5581], ["Ga", 0.0001, 0.8333, 0.5575], ["Ga", 0.9995, 0.3337, 0.5575], ["N", 0.0, 0.5, 0.5426], ["N", 0.1667, 0.8333, 0.5426], ["N", 0.0, 0.0, 0.5426], ["N", 0.1667, 0.3333, 0.5426], ["N", 0.3333, 0.6667, 0.5426], ["N", 0.3333, 0.1667, 0.5426], ["N", 0.5, 0.5, 0.5426], ["N", 0.6667, 0.8333, 0.5426], ["N", 0.5, 0.0, 0.5426], ["N", 0.6667, 0.3333, 0.5426], ["N", 0.8333, 0.6667, 0.5426], ["N", 0.8333, 0.1667, 0.5426], ["Ga", 0.0, 0.5, 0.4998], ["Ga", 0.1667, 0.8333, 0.4998], ["Ga", 0.0, 0.0, 0.4998], ["Ga", 0.1667, 0.3333, 0.4998], ["Ga", 0.3333, 0.6667, 0.4998], ["Ga", 0.3333, 0.1667, 0.4998], ["Ga", 0.5, 0.5, 0.4998], ["Ga", 0.6667, 0.8333, 0.4998], ["Ga", 0.5, 0.0, 0.4998], ["Ga", 0.6667, 0.3333, 0.4998], ["Ga", 0.8333, 0.6667, 0.4998], ["Ga", 0.8333, 0.1667, 0.4998], ["N", 0.1667, 0.6667, 0.4858], ["N", 0.3333, 1.0, 0.4858], ["N", 0.1667, 0.1667, 0.4858], ["N", 0.3333, 0.5, 0.4858], ["N", 0.5, 0.8333, 0.4858], ["N", 0.5, 0.3333, 0.4858], ["N", 0.6667, 0.6667, 0.4858], ["N", 0.8333, 1.0, 0.4858], ["N", 0.6667, 0.1667, 0.4858], ["N", 0.8333, 0.5, 0.4858], ["N", 0.0, 0.8333, 0.4858], ["N", 1.0, 0.3333, 0.4858], ["Ga", 0.1667, 0.6667, 0.4431], ["Ga", 0.3333, 1.0, 0.4431], ["Ga", 0.1667, 0.1667, 0.4431], ["Ga", 0.3333, 0.5, 0.4431], ["Ga", 0.5, 0.8333, 0.4431], ["Ga", 0.5, 0.3333, 0.4431], ["Ga", 0.6667, 0.6667, 0.4431], ["Ga", 0.8333, 1.0, 0.4431], ["Ga", 0.6667, 0.1667, 0.4431], ["Ga", 0.8333, 0.5, 0.4431], ["Ga", 0.0, 0.8333, 0.4431], ["Ga", 1.0, 0.3333, 0.4431], ["N", 0.0, 0.5, 0.4291], ["N", 0.1667, 0.8333, 0.4291], ["N", 0.0, 0.0, 0.4291], ["N", 0.1667, 0.3333, 0.4291], ["N", 0.3333, 0.6667, 0.4291], ["N", 0.3333, 0.1667, 0.4291], ["N", 0.5, 0.5, 0.4291], ["N", 0.6667, 0.8333, 0.4291], ["N", 0.5, 0.0, 0.4291], ["N", 0.6667, 0.3333, 0.4291], ["N", 0.8333, 0.6667, 0.4291], ["N", 0.8333, 0.1667, 0.4291], ["Ga", 0.0, 0.5, 0.3863], ["Ga", 0.1667, 0.8333, 0.3863], ["Ga", 0.0, 0.0, 0.3863], ["Ga", 0.1667, 0.3333, 0.3863], ["Ga", 0.3333, 0.6667, 0.3863], ["Ga", 0.3333, 0.1667, 0.3863], ["Ga", 0.5, 0.5, 0.3863], ["Ga", 0.6667, 0.8333, 0.3863], ["Ga", 0.5, 0.0, 0.3863], ["Ga", 0.6667, 0.3333, 0.3863], ["Ga", 0.8333, 0.6667, 0.3863], ["Ga", 0.8333, 0.1667, 0.3863], ["N", 0.1667, 0.6667, 0.3723], ["N", 0.3333, 1.0, 0.3723], ["N", 0.1667, 0.1667, 0.3723], ["N", 0.3333, 0.5, 0.3723], ["N", 0.5, 0.8333, 0.3723], ["N", 0.5, 0.3333, 0.3723], ["N", 0.6667, 0.6667, 0.3723], ["N", 0.8333, 1.0, 0.3723], ["N", 0.6667, 0.1667, 0.3723], ["N", 0.8333, 0.5, 0.3723], ["N", 0.0, 0.8333, 0.3723], ["N", 1.0, 0.3333, 0.3723], ["H", 0.3333, 1.0, 0.35], ["H", 0.1667, 0.1667, 0.35], ["H", 0.3333, 0.5, 0.35], ["H", 0.5, 0.8333, 0.35], ["H", 0.6667, 0.6667, 0.35], ["H", 0.6667, 0.1667, 0.35], ["H", 0.8333, 0.5, 0.35], ["H", 0.0, 0.8333, 0.35], ["H", 1.0, 0.3333, 0.35], ["Ga", 0.9959, 0.5031, 0.9976], ["Ga", 0.1671, 0.8333, 0.9998], ["Ga", 0.0045, 0.001, 0.9989], ["Ga", 0.1652, 0.3337, 0.0022], ["Ga", 0.3329, 0.6689, 0.9979], ["Ga", 0.3339, 0.1676, 0.0016], ["Ga", 0.498, 0.5015, 0.0005], ["Ga", 0.6678, 0.8323, 0.9983], ["Ga", 0.4996, 0.0008, 0.9996], ["Ga", 0.6661, 0.3332, 0.0012], ["Ga", 0.8284, 0.664, 0.9995], ["Ga", 0.8338, 0.1672, 0.0006], ["N", 0.1639, 0.6652, 0.013], ["N", 0.3346, 0.001, 0.0143], ["N", 0.1668, 0.1672, 0.015], ["N", 0.3322, 0.5024, 0.014], ["N", 0.5027, 0.8356, 0.013], ["N", 0.5004, 0.3357, 0.0141], ["N", 0.6642, 0.6662, 0.0141], ["N", 0.8355, 0.0004, 0.0128], ["N", 0.667, 0.1663, 0.0143], ["N", 0.8315, 0.5004, 0.0144], ["N", 0.9973, 0.8305, 0.0131], ["N", 0.9984, 0.3369, 0.013], ["Ga", 0.1662, 0.666, 0.0559], ["Ga", 0.3338, 0.9999, 0.0568], ["Ga", 0.1663, 0.1662, 0.0572], ["Ga", 0.3336, 0.5013, 0.0566], ["Ga", 0.5006, 0.8336, 0.0559], ["Ga", 0.5003, 0.3341, 0.0569], ["Ga", 0.6666, 0.6668, 0.0566], ["Ga", 0.8335, 0.9995, 0.056], ["Ga", 0.6664, 0.1662, 0.0568], ["Ga", 0.8337, 0.5006, 0.0566], ["Ga", 0.9994, 0.8327, 0.0561], ["Ga", 0.9995, 0.3346, 0.0564], ["N", 0.0, 0.5, 0.0708], ["N", 0.1667, 0.8333, 0.0708], ["N", 0.0, 0.0, 0.0708], ["N", 0.1667, 0.3333, 0.0708], ["N", 0.3333, 0.6667, 0.0708], ["N", 0.3333, 0.1667, 0.0708], ["N", 0.5, 0.5, 0.0708], ["N", 0.6667, 0.8333, 0.0708], ["N", 0.5, 0.0, 0.0708], ["N", 0.6667, 0.3333, 0.0708], ["N", 0.8333, 0.6667, 0.0708], ["N", 0.8333, 0.1667, 0.0708], ["Ga", 0.0, 0.5, 0.1136], ["Ga", 0.1667, 0.8333, 0.1136], ["Ga", 0.0, 0.0, 0.1136], ["Ga", 0.1667, 0.3333, 0.1136], ["Ga", 0.3333, 0.6667, 0.1136], ["Ga", 0.3333, 0.1667, 0.1136], ["Ga", 0.5, 0.5, 0.1136], ["Ga", 0.6667, 0.8333, 0.1136], ["Ga", 0.5, 0.0, 0.1136], ["Ga", 0.6667, 0.3333, 0.1136], ["Ga", 0.8333, 0.6667, 0.1136], ["Ga", 0.8333, 0.1667, 0.1136], ["N", 0.1667, 0.6667, 0.1276], ["N", 0.3333, 1.0, 0.1276], ["N", 0.1667, 0.1667, 0.1276], ["N", 0.3333, 0.5, 0.1276], ["N", 0.5, 0.8333, 0.1276], ["N", 0.5, 0.3333, 0.1276], ["N", 0.6667, 0.6667, 0.1276], ["N", 0.8333, 1.0, 0.1276], ["N", 0.6667, 0.1667, 0.1276], ["N", 0.8333, 0.5, 0.1276], ["N", 0.0, 0.8333, 0.1276], ["N", 1.0, 0.3333, 0.1276], ["Ga", 0.1667, 0.6667, 0.1703], ["Ga", 0.3333, 1.0, 0.1703], ["Ga", 0.1667, 0.1667, 0.1703], ["Ga", 0.3333, 0.5, 0.1703], ["Ga", 0.5, 0.8333, 0.1703], ["Ga", 0.5, 0.3333, 0.1703], ["Ga", 0.6667, 0.6667, 0.1703], ["Ga", 0.8333, 1.0, 0.1703], ["Ga", 0.6667, 0.1667, 0.1703], ["Ga", 0.8333, 0.5, 0.1703], ["Ga", 0.0, 0.8333, 0.1703], ["Ga", 1.0, 0.3333, 0.1703], ["N", 0.0, 0.5, 0.1843], ["N", 0.1667, 0.8333, 0.1843], ["N", 0.0, 0.0, 0.1843], ["N", 0.1667, 0.3333, 0.1843], ["N", 0.3333, 0.6667, 0.1843], ["N", 0.3333, 0.1667, 0.1843], ["N", 0.5, 0.5, 0.1843], ["N", 0.6667, 0.8333, 0.1843], ["N", 0.5, 0.0, 0.1843], ["N", 0.6667, 0.3333, 0.1843], ["N", 0.8333, 0.6667, 0.1843], ["N", 0.8333, 0.1667, 0.1843], ["Ga", 0.0, 0.5, 0.2271], ["Ga", 0.1667, 0.8333, 0.2271], ["Ga", 0.0, 0.0, 0.2271], ["Ga", 0.1667, 0.3333, 0.2271], ["Ga", 0.3333, 0.6667, 0.2271], ["Ga", 0.3333, 0.1667, 0.2271], ["Ga", 0.5, 0.5, 0.2271], ["Ga", 0.6667, 0.8333, 0.2271], ["Ga", 0.5, 0.0, 0.2271], ["Ga", 0.6667, 0.3333, 0.2271], ["Ga", 0.8333, 0.6667, 0.2271], ["Ga", 0.8333, 0.1667, 0.2271], ["N", 0.1667, 0.6667, 0.2411], ["N", 0.3333, 1.0, 0.2411], ["N", 0.1667, 0.1667, 0.2411], ["N", 0.3333, 0.5, 0.2411], ["N", 0.5, 0.8333, 0.2411], ["N", 0.5, 0.3333, 0.2411], ["N", 0.6667, 0.6667, 0.2411], ["N", 0.8333, 1.0, 0.2411], ["N", 0.6667, 0.1667, 0.2411], ["N", 0.8333, 0.5, 0.2411], ["N", 0.0, 0.8333, 0.2411], ["N", 1.0, 0.3333, 0.2411], ["H", 0.3333, 1.0, 0.2634], ["H", 0.1667, 0.1667, 0.2634], ["H", 0.3333, 0.5, 0.2634], ["H", 0.5, 0.8333, 0.2634], ["H", 0.6667, 0.6667, 0.2634], ["H", 0.6667, 0.1667, 0.2634], ["H", 0.8333, 0.5, 0.2634], ["H", 0.0, 0.8333, 0.2634], ["H", 1.0, 0.3333, 0.2634], ["O", 0.499, 0.2637, 0.8306], ["O", 0.133, 0.3751, 0.7805], ["O", 0.0271, 0.4776, 0.6591], ["O", 0.0486, 0.9098, 0.9082], ["O", 0.3319, 0.1613, 0.6549], ["O", 0.3874, 0.4073, 0.8078], ["O", 0.7897, 0.7831, 0.9058], ["O", 0.6394, 0.1418, 0.7007], ["O", 0.1854, 0.8286, 0.6538], ["O", 0.2087, 0.2624, 0.8559], ["O", 0.6671, 0.0239, 0.9114], ["Ta", 0.124, 0.6195, 0.8484], ["O", 0.4012, 0.1727, 0.7681], ["O", 0.9531, 0.5061, 0.9581], ["O", 0.495, 0.9946, 0.6543], ["Ta", 0.6678, 0.0076, 0.6814], ["Ta", 0.3123, 0.335, 0.9397], ["O", 0.6663, 0.5247, 0.7995], ["Ta", 0.1995, 0.0036, 0.9346], ["O", 0.9946, 0.2383, 0.8953], ["O", 0.635, 0.495, 0.9149], ["La", 0.2798, 0.0471, 0.857], ["O", 0.9678, 0.2089, 0.8233], ["O", 0.3474, 0.7013, 0.6524], ["Ta", 0.0915, 0.4557, 0.6967], ["Ta", 0.1949, 0.3224, 0.8128], ["O", 0.7773, 0.6597, 0.8529], ["Ta", 0.5233, 0.3381, 0.7928], ["O", 0.324, 0.7657, 0.8439], ["La", 0.8972, 0.0241, 0.9224], ["Ta", 0.6413, 0.662, 0.6698], ["O", 0.1256, 0.1164, 0.8054], ["La", 0.3964, 0.8133, 0.9206], ["O", 0.4966, 0.851, 0.7005], ["O", 0.2513, 0.212, 0.7101], ["Ta", 0.6269, 0.0507, 0.8386], ["O", 0.9869, 0.9491, 0.8561], ["Ta", 0.3218, 0.805, 0.8019], ["Ta", 0.6319, 0.6594, 0.9301], ["O", 0.4564, 0.4296, 0.7555], ["Ta", 0.8032, 0.4888, 0.9352], ["O", 0.6553, 0.8287, 0.6541], ["O", 0.6717, 0.3212, 0.9607], ["La", 0.9192, 0.3658, 0.7905], ["O", 0.5301, 0.9835, 0.8036], ["O", 0.1697, 0.3226, 0.9615], ["Ta", 0.4843, 0.169, 0.678], ["La", 0.4021, 0.6882, 0.7401], ["O", 0.9817, 0.4348, 0.7266], ["O", 0.6211, 0.2833, 0.651], ["Ta", 0.8164, 0.9642, 0.7504], ["O", 0.5201, 0.3145, 0.7047], ["O", 0.798, 0.1131, 0.7645], ["O", 0.229, 0.1783, 0.9134], ["O", 0.4778, 0.4935, 0.959], ["O", 0.3396, 0.69, 0.9592], ["O", 0.1729, 0.4576, 0.8385], ["Ta", 0.6784, 0.1563, 0.9372], ["O", 0.7847, 0.6242, 0.9597], ["O", 0.5026, 0.5173, 0.6502], ["O", 0.2556, 0.9389, 0.8115], ["O", 0.7763, 0.9783, 0.7092], ["O", 0.0286, 0.2522, 0.6934], ["O", 0.5674, 0.5946, 0.7071], ["O", 0.3208, 0.9883, 0.9084], ["Ta", 0.932, 0.0258, 0.8255], ["O", 0.2125, 0.3321, 0.6506], ["O", 0.1377, 0.6432, 0.8031], ["O", 0.358, 0.9968, 0.6998], ["O", 0.0196, 0.026, 0.6546], ["La", 0.1819, 0.991, 0.7664], ["O", 0.416, 0.7001, 0.7913], ["O", 0.8972, 0.5983, 0.9002], ["O", 0.1464, 0.5497, 0.8853], ["La", 0.5594, 0.0953, 0.7525], ["La", 0.618, 0.6939, 0.8068], ["O", 0.0913, 0.7699, 0.8616], ["O", 0.8257, 0.1632, 0.959], ["O", 0.6697, 0.3014, 0.7782], ["O", 0.1902, 0.8664, 0.9605], ["O", 0.7397, 0.3142, 0.9096], ["Ta", 0.9226, 0.7625, 0.8788], ["O", 0.8497, 0.9045, 0.7939], ["O", 0.789, 0.1165, 0.6518], ["O", 0.5137, 0.6899, 0.9085], ["Ta", 0.1566, 0.3735, 0.8794], ["O", 0.3353, 0.8632, 0.7606], ["O", 0.9881, 0.9784, 0.7433], ["Ta", 0.4122, 0.3992, 0.7177], ["O", 0.743, 0.236, 0.833], ["O", 0.6468, 0.7951, 0.7563], ["La", 0.715, 0.4126, 0.8602], ["O", 0.5168, 0.025, 0.9587], ["O", 0.4981, 0.04, 0.8646], ["Ta", 0.1359, 0.1854, 0.6764], ["O", 0.9329, 0.4959, 0.8387], ["O", 0.3024, 0.4373, 0.9074], ["O", 0.6832, 0.8127, 0.9585], ["O", 0.0331, 0.0114, 0.9594], ["O", 0.2798, 0.47, 0.7117], ["O", 0.7376, 0.9572, 0.8415], ["Ta", 0.316, 0.8181, 0.6782], ["O", 0.2127, 0.6689, 0.7048], ["O", 0.3321, 0.1807, 0.9609], ["O", 0.798, 0.6631, 0.6555]]}, "definitions": "The barrier for holes is the channel's valence edge less the insulator's, and that for electrons is the insulator's conduction edge less the channel's. By our own rule, the glass's valence edge passes over one filled level for every 20 anions, which in oxides usually puts it 0.2 to 0.7 eV under the highest, and with nitrogen can put it further. Its conduction edge passes over up to as many empty levels that are spread over fewer than ten atoms.", "run_times": ["r²SCAN and HSE06 on the channel's crystal (4 atoms): 11 s on 16 vCPUs (Intel Xeon).", "melt, quench and vibrations of the glass with PET-MAD, 6 runs (96 atoms): 793 to 2,011 s each on 4 vCPUs (AMD EPYC, Intel Xeon).", "r²SCAN relaxation of the glass in the DFT code, 6 runs (96 atoms): 142 to 574 s each on 16 vCPUs (AMD EPYC, Intel Xeon).", "levels of the glass in the DFT code, once with HSE06 and twice with dielectric-dependent PBE0, 6 runs (96 atoms): 222 to 411 s each on 16 vCPUs (AMD EPYC, Intel Xeon).", "melt and quench of the insulator on the channel with PET-MAD, 10 runs (273 atoms): 825 to 3,302 s each on 16 vCPUs (AMD EPYC, Intel Xeon).", "r²SCAN relaxation of the stack in the DFT code, 10 runs (363 atoms): 360 to 1,024 s each on 16 vCPUs (AMD EPYC, Intel Xeon)."]}